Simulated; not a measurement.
{"formula": "Co2TiGa", "space_group": "Fm-3m", "property": "phonon spectrum", "method": {"name": "harmonic phonons by finite displacements in r²SCAN", "program": "The DFT code for the forces and phonopy 4.13 for the interpolation, with our own scripts for the force constants and sums", "known_error": "In our tests on crystals that r²SCAN makes magnetic metals, the highest optical frequency at Γ, without any longitudinal shift, was typically 4% from the measured one and at worst 19% (12 crystals), but it gave a stable ferromagnet (hcp Co) a large imaginary mode in two programs."}, "notes": ["The force constants are from frozen waves at 10 distinct wavevectors, on a superlattice that is at least 11 Å across.", "Its magnetic state has less symmetry than its space group, as has any distortion that comes with it, which can split modes, and where it makes two kinds of one named point, the softer is listed.", "The electrons are smeared by 0.15 eV, which weakens any anomaly that comes from the Fermi surface.", "The sums over the modes are given whether or not the crystal survives to each temperature, and leave out anharmonicity, thermal expansion, the electrons' part and the spins' part.", "The k-points can move a metal's low modes far: in our tests a denser mesh raised one by half in one metal, and made a large imaginary one real in another.", "The spectrum is that of this magnetic state, and weak moments that the real metal lacks could hide an instability.", "An instability that the Fermi surface causes between the calculated wavevectors could be missed, as could a weak one to a uniform strain.", "The Debye temperature is that of a Debye spectrum with the same mean frequency, and can lie far from the usual one, which rests on the sound waves.", "The dispersion's lines are in the reciprocal axes of the conventional cell, and run from Γ up to the wave that doubles the primitive cell. A point with * is interpolated, which is least sure for the lowest branches, and can make a real mode imaginary. The moments make some equivalent directions unlike. Each line is only one of those, and its indices don't say which.", "The remaining notes are on the crystal's structure and ground state.", "r²SCAN can give a metal moments that are too large, or that the real one lacks, and can choose the wrong order."], "caution": "The crystal's structure or ground state is in some doubt; see the notes after the results.", "values": {"has_imaginary_modes": false, "highest_frequency_cm-1": 329, "optical_frequencies_at_gamma_cm-1": [227, 227, 227, 227, 234, 244, 278, 278, 290], "frequencies_at_zone_boundary_cm-1": {"L": [140, 152, 156, 167, 199, 216, 246, 247, 251, 271, 272, 290], "X": [144, 144, 175, 203, 203, 206, 206, 220, 253, 296, 296, 328]}, "dispersion_cm-1": {"(ζ, 0, 0)": {"ζ = 0": [0, 0, 0, 227, 227, 227, 227, 234, 244, 278, 278, 290], "ζ = 1/4*": [55, 59, 79, 210, 212, 221, 224, 243, 251, 279, 289, 292], "ζ = 1/2": [108, 113, 146, 189, 191, 211, 214, 243, 251, 282, 297, 308], "ζ = 3/4*": [152, 154, 177, 180, 181, 215, 218, 229, 234, 287, 304, 312], "ζ = 1": [157, 162, 177, 197, 201, 210, 210, 223, 239, 290, 305, 306]}, "(ζ, ζ, 0)": {"ζ = 0": [0, 0, 0, 227, 227, 227, 227, 234, 244, 278, 278, 290], "ζ = 1/4*": [57, 77, 121, 200, 204, 216, 226, 243, 254, 280, 290, 294], "ζ = 1/2": [100, 141, 167, 200, 204, 214, 218, 229, 247, 281, 290, 303], "ζ = 3/4*": [134, 165, 171, 196, 202, 207, 209, 217, 262, 289, 291, 318], "ζ = 1": [144, 144, 175, 203, 203, 206, 206, 220, 253, 296, 296, 328]}, "(ζ, ζ, ζ)": {"ζ = 0": [0, 0, 0, 227, 227, 227, 227, 234, 244, 278, 278, 290], "ζ = 1/8*": [43, 47, 79, 209, 213, 223, 236, 241, 249, 279, 281, 293], "ζ = 1/4*": [81, 90, 147, 195, 196, 209, 242, 245, 250, 278, 281, 298], "ζ = 3/8*": [115, 128, 173, 185, 189, 215, 237, 246, 250, 274, 276, 296], "ζ = 1/2": [140, 152, 156, 167, 199, 216, 246, 247, 251, 271, 272, 290]}}, "density_of_states": {"bin_width_cm-1": 20, "percent_of_modes": [0, 0, 0, 1, 1, 2, 4, 8, 10, 10, 15, 13, 10, 5, 15, 5, 0]}, "mean_frequency_cm-1": 218, "mean_frequency_by_element_cm-1": {"Co": 209, "Ti": 259, "Ga": 194}, "debye_temperature_of_the_mean_frequency_K": 417, "widest_gap_cm-1": 0, "zero_point_energy_meV_per_atom": 40.5, "vibrational_free_energy_meV_per_atom": {"50 K": 40, "100 K": 39, "200 K": 27, "298 K": 4, "600 K": -105, "1000 K": -310}, "vibrational_entropy_J_per_K_mol_atoms": {"50 K": 0.9, "100 K": 5.8, "200 K": 17.3, "298 K": 25.9, "600 K": 42.5, "1000 K": 55.1}, "isochoric_heat_capacity_J_per_K_mol_atoms": {"50 K": 3.0, "100 K": 12.0, "200 K": 20.3, "298 K": 22.7, "600 K": 24.3, "1000 K": 24.7}, "isochoric_specific_heat_at_298_K_J_per_g_K": 0.385, "mean_on_site_force_constant_N_per_m": {"Co": 159, "Ti": 198, "Ga": 165}, "rms_displacement_along_one_axis_at_298_K_Å": {"Co": 0.063, "Ti": 0.059, "Ga": 0.063}, "rms_displacement_along_one_axis_at_0_K_Å": {"Co": 0.039, "Ti": 0.038, "Ga": 0.037}}, "structure": {"cell": {"a": 5.817}, "sites": [["Co", "8c", 0.25, 0.25, 0.25], ["Ti", "4a", 0, 0, 0], ["Ga", "4b", 0.5, 0.5, 0.5]], "relaxed_in": "r²SCAN", "starting_structure": "a measured one from the Crystallography Open Database"}, "ground_state": {"method": "r²SCAN", "program": "dft", "energy_above_hull_meV_per_atom": 0, "magnetic_order": "antiferromagnetic"}, "notes_on_the_results": {"notes": ["The zone's boundary is listed only where a wave doubles the cell. The softest mode there has 57% of its kinetic energy on Ga and 43% on Co, and moves the atoms mostly across the wavevector. Ga moves furthest.", "The spectrum has no gap wider than 6 cm⁻¹.", "The forces are those of its calculated antiferromagnetic order at 0 K.", "The remaining notes are on the crystal's structure and ground state.", "In its magnetic order, a distortion strains the crystal by up to 2.5%, which is averaged out in the structure that is given."]}, "run_times": {"this_property": ["r²SCAN single point, 29 runs (spin-polarised): from 20 s (8 atoms, 1,536 k-points) to 9.8 min (32 atoms, 384 k-points) on 16 vCPUs (AMD EPYC), summing to 2.1 h.", "phonopy, phonon spectrum and thermal properties from given force constants (4 atoms): 2 s on 4 vCPUs (AMD EPYC).", "phonopy, phonon density of states from given force constants (4 atoms): 2 s on 4 vCPUs (AMD EPYC).", "phonopy, phonon dispersion from given force constants (4 atoms): 1 s on 4 vCPUs (AMD EPYC).", "Together these used 33 vCPU-hours."]}}